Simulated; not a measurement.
{"formula": "Y2Sc4C3Bi3", "space_group": "C2/c", "property": "relaxed structure and formation energy", "method": {"name": "r²SCAN", "program": "our DFT code", "known_error": "On compounds other than oxides and halides in our tests, it missed measured formation enthalpies by 0.06 eV per atom and volumes by 1.6% on average. Its competing phases and elements may have used any of our builds. Put on one zero, their energies agreed within 0.13 meV per atom in nine of ten, but about one magnetic run in fifty ended in another state."}, "notes": ["A learned potential took the relaxation's first steps, and DFT finished it. No distortion of lower symmetry was looked for, except any that an order of spins or orbitals brings, so the crystal may be unstable against one.", "The values with spin–orbit coupling rest on a further run, with no atom moved. All the others leave it out. In our tests on six compounds, our DFT code and VASP differed by 0.01 eV per atom on average in the coupling's effect on the formation energy.", "The hull is built from a list of measured and predicted phases of these elements, in the same method. Most of those were relaxed by a learned potential and then loosely by DFT, which in a few left the potential's cell as it was.", "In our tests the cohesive energies of 22 transition metals missed by 0.4 eV per atom on average, and a compound carries its elements' errors in proportion.", "Without spin–orbit coupling, which lowers free atoms of Tl, Pb, Bi and Po, the cohesive energy is too high.", "The states at the Fermi level are averaged over about 0.1 eV.", "A label such as Sc1 counts that element's sites, in the structure's order.", "Our list of phases has no other structure of this formula, so none was compared."], "structure": {"cell": {"a": 10.621, "b": 6.134, "c": 15.247, "beta": 103.41}, "sites": [["Y", "8f", 0.0515, 0.0821, 0.9082], ["Sc", "8f", 0.1092, 0.4146, 0.0777], ["Sc", "8f", 0.225, 0.4179, 0.4223], ["C", "4c", 0.25, 0.25, 0], ["C", "8f", 0.0867, 0.26, 0.5], ["Bi", "4e", 0, 0.5464, 0.25], ["Bi", "8f", 0.1861, 0.1019, 0.2504]], "relaxed_in": "r²SCAN", "before_relaxation": {"source": "a calculated one from the Open Quantum Materials Database", "space_group": "C2/c", "cell": {"a": 10.592, "b": 6.114, "c": 15.442, "beta": 103.2}, "sites": [["Y", "8f", 0.0523, 0.0822, 0.9101], ["Sc", "8f", 0.1091, 0.4149, 0.077], ["Sc", "8f", 0.2251, 0.4177, 0.423], ["C", "4c", 0.25, 0.25, 0], ["C", "8f", 0.0867, 0.2601, 0.5], ["Bi", "4e", 0, 0.5516, 0.25], ["Bi", "8f", 0.183, 0.0988, 0.2504]]}}, "values": {"formation_energy_eV_per_atom": -0.758, "energy_above_hull_meV_per_atom": 77, "cohesive_energy_eV_per_atom": 5.26, "band_gap_eV": 0.0, "states_at_fermi_level_per_eV_per_atom": 0.31, "unenhanced_sommerfeld_coefficient_mJ_per_K2_per_mol_of_atoms": 0.73, "density_g_per_cm3": 7.02, "volume_Å3_per_atom": 20.13, "magnetic_order": "none", "formation_energy_with_spin_orbit_eV_per_atom": -0.743, "band_gap_with_spin_orbit_eV": 0.0, "states_at_fermi_level_with_spin_orbit_per_eV_per_atom": 0.33, "dimensions_of_bonding": 3, "is_polar": false, "nearest_neighbours_Å": {"Sc–C": 2.3, "Y–C": 2.47, "Sc–Bi": 3.2}, "neighbours": {"Y": "3 C (1 at 2.47 and 2 at 2.50 Å), 8 Sc (2 at 3.24, 2 at 3.52 and 4 at 3.56 Å), 3 Bi (1 at 3.26 and 2 at 3.27 Å) and 1 Y at 3.39 Å", "Sc1 and Sc2": "3 C at 2.30 to 2.34 Å, 5 Sc (2 at 3.09 and 3 at 3.52 to 3.55 Å), 3 Bi at 3.20 to 3.21 Å and 4 Y at 3.24 to 3.56 Å", "C1 and C2": "4 Sc at 2.30 to 2.34 Å and 2 Y at 2.47 to 2.50 Å [CSc₄Y₂ octahedron, angles 83 to 100°]", "Bi1 and Bi2": "4 Sc at 3.20 to 3.21 Å, 2 Y at 3.26 to 3.27 Å and 4 Bi at 3.35 to 3.37 Å"}, "lowest_mixture_of_other_formulas": [{"formula": "YBi", "space_group": "Fm-3m", "share_of_atoms": 0.333, "formation_energy_eV_per_atom": -1.128, "structure_is_from": "the Materials Project"}, {"formula": "Sc2CBi", "space_group": "P6_3/mmc", "share_of_atoms": 0.333, "formation_energy_eV_per_atom": -0.779, "structure_is_from": "OQMD"}, {"formula": "Sc15C19", "space_group": "P4/mnc", "share_of_atoms": 0.183, "formation_energy_eV_per_atom": -0.563, "structure_is_from": "the Materials Project"}, {"formula": "Sc4C3", "space_group": "I-43d", "share_of_atoms": 0.15, "formation_energy_eV_per_atom": -0.641, "structure_is_from": "the Materials Project"}], "energy_above_that_mixture_meV_per_atom": 77}, "notes_on_the_results": {"notes": ["Through its 3 C, Y shares edges with 1 Y and 2 Sc, and corners with 1 Y (Y–C–Y 180°) and 8 Sc. Through its 3 C, each Sc shares edges with 1 Y and 2 Sc, and corners with 4 Y and 5 Sc (Sc–C–Sc 97 to 180°). That count leaves out Bi.", "The formation energy is relative to hcp Y (ferromagnetic in r²SCAN, unlike the real metal; the moments lower that metal by about 40 meV per Y atom), hcp Sc (ferromagnetic in r²SCAN, unlike the real metal; the moments lower that metal by about 40 meV per Sc atom), graphite and rhombohedral Bi.", "No lower state came from starting with parallel spins."]}, "run_times": {"relaxation_and_ground_state": ["The learned potential PET-MAD, first guess at the structure, which DFT may not use (24 atoms): 14 s on 4 vCPUs (AMD EPYC).", "Our DFT code, r²SCAN single point, 5 runs (24 atoms): from 11 s (72 k-points, spin-polarised, light settings) to 28 s (192 k-points) on 16 vCPUs, summing to 96 s.", "Our DFT code, r²SCAN relaxation, 2 runs (24 atoms): 20 s (100 k-points, 5 steps) and 54 s (192 k-points, 4 steps) on 16 vCPUs.", "Our DFT code, r²SCAN single point with band energies (24 atoms, 96 k-points, bands at 164 k-points): 29 s on 16 vCPUs (AMD EPYC).", "Our DFT code, r²SCAN single point with density of states (24 atoms, 42 k-points, 336-point k-mesh for the density of states): 25 s on 16 vCPUs (Intel Xeon).", "Our DFT code, r²SCAN+SOC single point with density of states (24 atoms, 42 k-points, 336-point k-mesh for the density of states): 80 s on 16 vCPUs (Intel Xeon).", "Together these used 82 vCPU-minutes."]}}